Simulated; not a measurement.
{"formula": "Ba2RuIr3O12", "space_group": "Cm", "property": "relaxed structure and formation energy", "method": {"name": "r²SCAN", "program": "Our DFT code, and our DFT code for spin–orbit coupling, in r²SCAN's locally collinear form", "known_error": "On oxides and halides in our tests, it missed measured formation enthalpies by 0.07 eV per atom and volumes by 1% on average. Its competing phases and elements may have used any of our builds. Put on one zero, their energies agreed within 0.13 meV per atom in nine of ten, but about one magnetic run in fifty ended in another state."}, "notes": ["A learned potential took the relaxation's first steps, and DFT finished it. No distortion of lower symmetry was looked for, except any that an order of spins or orbitals brings, so the crystal may be unstable against one.", "The values with spin–orbit coupling rest on a further run, with no atom moved and the spins started along c. All the others leave it out. In our tests on six compounds, our DFT code and VASP differed by 0.01 eV per atom on average in the coupling's effect on the formation energy.", "The hull is built from a list of measured and predicted phases of these elements, in the same method. Most of those were relaxed by a learned potential and then loosely by DFT, which in a few left the potential's cell as it was.", "In our tests the cohesive energies of 22 transition metals missed by 0.4 eV per atom on average, and a compound carries its elements' errors in proportion.", "A label such as Ba1 counts that element's sites, in the structure's order.", "The formation energy is relative to bcc Ba, hcp Ru, fcc Ir and O₂ molecules.", "Our list of phases has no other structure of this formula, so none was compared.", "Without a U, r²SCAN can turn an insulating oxide or halide with moments into a metal.", "The magnetic orders were compared without spin–orbit coupling, which is strong on Ru and Ir, and can change which is lowest.", "r²SCAN can give a metal moments that are too large, or that the real one lacks, and can choose the wrong order."], "caution": "Some of these results are doubtful; see the notes after them.", "values": {"formation_energy_eV_per_atom": -1.435, "energy_above_hull_meV_per_atom": 54, "cohesive_energy_eV_per_atom": 5.09, "band_gap_eV": 0.0, "states_at_fermi_level_per_eV_per_atom": 0.25, "unenhanced_sommerfeld_coefficient_mJ_per_K2_per_mol_of_atoms": 0.6, "density_g_per_cm3": 7.49, "volume_Å3_per_atom": 14.1, "magnetic_order": "antiferromagnetic", "kind_of_order_is_decided_in_this_method": true, "net_moment_μB_per_formula_unit": 0.0, "formation_energy_with_spin_orbit_eV_per_atom": -1.454, "band_gap_with_spin_orbit_eV": 0.0, "states_at_fermi_level_with_spin_orbit_per_eV_per_atom": 0.3, "dimensions_of_bonding": 3, "is_polar": true, "nearest_neighbours_Å": {"Ir–O": 1.89, "Ru–O": 1.9, "Ba–O": 2.63}, "neighbours": {"Ba1": "13 O at 2.63 to 3.60 Å [2 more O at 3.72 Å]", "Ba2": "9 O (6 at 2.66 to 2.95 and 3 at 3.37 to 3.48 Å) [6 more O at 3.67 to 3.74 Å]", "Ru": "6 O (3 at 1.90, 2 at 1.92 and 1 at 1.96 Å) [RuO₆ octahedron, angles 85 to 94°]", "Ir1 and Ir2": "6 O at 1.89 to 1.98 Å [IrO₆ octahedron, angles 81 to 102°]", "O1 and O7": "2 Ir at 1.95 to 1.98 Å (130 to 133° apart) and 2 Ba at 2.63 to 2.95 Å", "O2 and O6": "1 Ir at 1.93 to 1.94 Å, 1 Ru at 1.92 to 1.96 Å (Ir–O–Ru 134 to 136°) and 1 Ba at 2.66 to 2.74 Å", "O3 and O8": "1 Ir at 1.89 to 1.92 Å, 1 Ru at 1.90 Å (Ir–O–Ru 136 to 138°) and 1 Ba at 3.37 to 3.60 Å", "O4": "2 Ir at 1.90 Å (133° apart) and 2 Ba at 3.45 and 3.48 Å", "O5": "2 Ir at 1.94 and 1.95 Å (130° apart) and 2 Ba at 3.01 and 3.37 Å"}, "shortest_distances_of_other_pairs_Å": {"Ir–Ir": 3.49, "Ru–Ir": 3.54, "Ba–Ir": 3.61}, "lowest_mixture_of_other_formulas": [{"formula": "Ba4Ir6O19", "space_group": "I23", "share_of_atoms": 0.453, "formation_energy_eV_per_atom": -1.574, "structure_is_by_analogy": true}, {"formula": "Ba2Ir7O18", "space_group": "P-1", "share_of_atoms": 0.281, "formation_energy_eV_per_atom": -1.274, "structure_is_by_analogy": true}, {"formula": "BaRu2O6", "space_group": "P-31m", "share_of_atoms": 0.25, "formation_energy_eV_per_atom": -1.666, "structure_is_by_analogy": true}, {"formula": "O2", "space_group": "C2/m", "share_of_atoms": 0.016, "formation_energy_eV_per_atom": -0.028, "structure_is_from": "the Materials Project"}], "energy_above_that_mixture_meV_per_atom": 54}, "structure": {"cell": {"a": 12.342, "b": 7.058, "c": 7.116, "beta": 125.01}, "sites": [["Ba", "2a", 0, 0, 0], ["Ba", "2a", 0.246, 0, 0.7615], ["Ru", "2a", 0.579, 0, 0.7693], ["Ir", "2a", 0.5805, 0, 0.2739], ["Ir", "4b", 0.3298, 0.2529, 0.2772], ["O", "2a", 0.2548, 0, 0.1774], ["O", "2a", 0.5045, 0, 0.9489], ["O", "2a", 0.6469, 0, 0.5878], ["O", "2a", 0.9039, 0, 0.3703], ["O", "4b", 0.197, 0.285, 0.3395], ["O", "4b", 0.2051, 0.3046, 0.9529], ["O", "4b", 0.4493, 0.2043, 0.182], ["O", "4b", 0.4555, 0.1966, 0.596]], "relaxed_in": "r²SCAN", "before_relaxation": {"source": "a calculated one from the Alexandria database", "space_group": "R-3m", "cell": {"a": 7.12, "c": 17.631}, "sites": [["Ba", "6c", 0, 0, 0.3751], ["Ru", "3a", 0, 0, 0], ["Ir", "9d", 0.5, 0, 0.5], ["O", "18h", 0.1332, 0.8668, 0.9415], ["O", "18h", 0.1368, 0.8632, 0.1948]]}}, "notes_on_the_results": {"notes": ["The states at the Fermi level are averaged over about 0.1 eV. Its bands overlap so little that this average may be what gives it most of them, so they and the Sommerfeld coefficient are only rough.", "The crystal's relaxation began in space group R-3m with 18 atoms in the primitive cell, and didn't keep that symmetry.", "Through its 13 O, Ba1 shares faces with 2 Ba, 2 Ru and 4 Ir, edges with 2 Ba and 2 Ir, and corners with 2 Ba, 1 Ru and 3 Ir. Through its 9 O, Ba2 shares faces with 2 Ba and 3 Ir, edges with 2 Ba, and corners with 3 Ru and 6 Ir. Through its 6 O, Ru shares faces with 2 Ba, and corners with 4 Ba and 6 Ir. Through its 6 O, Ir1 shares faces with 3 Ba, and corners with 3 Ba, 2 Ru and 4 Ir (Ir–O–Ir 130°). Through its 6 O, Ir2 shares faces with 2 Ba, an edge with 1 Ba, and corners with 3 Ba, 2 Ru and 4 Ir (Ir–O–Ir 130 to 133°).", "Against the structure on which the magnetic orders were first compared, the lowest one's relaxation strains the crystal by up to 1.4% and shifts atoms by up to 0.73 Å.", "It has no gap, as the valence and conduction bands overlap, by at least 0.11 eV.", "With spin–orbit coupling it has no gap, as the valence and conduction bands overlap by at least 0.06 eV. Without it there is none, as they overlap by at least 0.11 eV. The two overlaps come from different k-points, so a change in them needn't all be the coupling's.", "The spins' common axis was held where it started, and another may be lower in energy.", "With spin–orbit coupling, Ir's spin density can point many ways within each atom, and r²SCAN has no unique form for that. The run with it takes the locally collinear form, which follows the spin's direction at each point. The gap and Ir's spin can depend strongly on that choice, and on the code. The projected form, which is our DFT code's default and takes only the spin along one axis, tends to give narrower gaps, and the multicollinear form wider ones. None is known to be the most accurate. We haven't tested this form's energies or densities of states against another code."]}, "run_times": {"relaxation_and_ground_state": ["The learned potential PET-MAD, first guess at the structure, which DFT may not use (18 atoms): 13 s on 4 vCPUs (AMD EPYC).", "Our DFT code, r²SCAN single point (18 atoms, 50 k-points, spin-polarised): 5.8 min on 4 vCPUs (Intel Xeon).", "Our DFT code, r²SCAN relaxation, 4 runs (spin-polarised): from 20 s (18 atoms, 196 k-points, 7 steps) to 3.2 min (36 atoms, 81 k-points, 10 steps) on 16 vCPUs, summing to 7.4 min.", "Our DFT code, r²SCAN single point, 4 runs (18 atoms, light settings): from 10 s (5×5×5 k-mesh) to 19 s (128 k-points, spin-polarised) on 4 vCPUs (Intel Xeon), summing to 63 s.", "Our DFT code, r²SCAN single point, 15 runs (spin-polarised): from 11 s (18 atoms, 7×7×7 k-mesh) to 2.0 min (36 atoms, 256 k-points) on 16 vCPUs, summing to 11 min.", "Our DFT code, r²SCAN single point with band energies, 3 runs (36 atoms, 256 k-points, spin-polarised): from 3.2 min (bands at 15 k-points) to 5.3 min (bands at 154 k-points) on 16 vCPUs (AMD EPYC), summing to 12 min.", "Our DFT code, r²SCAN single point with band energies (36 atoms, 32 k-points, bands at 14 k-points, with the density of states on a finer mesh, spin-polarised): 5.1 min on 16 vCPUs (Intel Xeon).", "Our DFT code, r²SCAN+SOC single point with band energies (36 atoms, 32 k-points, bands at 14 k-points, with a search for the band edges over many further k-points, with the density of states on a finer mesh): 52 min on 16 vCPUs (Intel Xeon).", "Together these used 24 vCPU-hours."]}}